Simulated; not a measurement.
{"material": "amorphous Ge₂₃Sb₂₀S₃₈Te₁₉", "nominal_atomic_percent": {"Ge": 23.0, "S": 38.0, "Sb": 20.0, "Te": 19.0}, "how_its_cells_were_made": "A learned potential (a NEP) cooled 6 melts of about 100 atoms (starting temperature 1200 K) at 0.7 K/ps, under 0.3 GPa, and another, PET-MAD, annealed them. VASP, in r²SCAN+rVV10 without spin, then relaxed each glass's atoms and volume at 0 K. The melts were cooled under a load, which was chosen to bring six trial glasses near their measured densities. So fast a quench leaves more disorder than a real glass has, and the composition may really crystallise or unmix.", "cell": "Number 4 of 6. One cell's values scatter about the glass's.", "atoms_in_the_cell": {"Ge": 23, "S": 38, "Sb": 20, "Te": 19}, "structure": {"method": "A learned potential's quench, last relaxed in r²SCAN+rVV10 by our DFT code.", "cubic_cell_side_angstrom": 14.216, "positions_angstrom": {"Ge": [[14.11, 13.99, 6.13], [10.46, 4.01, 10.96], [7.33, 0.62, 3.82], [11.76, 6.8, 13.06], [2.76, 12.69, 1.82], [2.93, 2.04, 6.48], [7.1, 10.83, 8.26], [2.49, 3.25, 13.91], [0.62, 11.36, 1.72], [6.8, 3.52, 12.12], [12.46, 12.85, 8.92], [7.1, 11.56, 4.83], [6.15, 2.17, 8.32], [0.31, 0.85, 12.4], [5.14, 7.11, 0.46], [10.39, 0.87, 9.0], [5.68, 11.81, 2.83], [6.31, 7.43, 7.03], [5.78, 4.65, 0.03], [9.94, 10.22, 6.39], [7.07, 4.84, 3.57], [1.6, 0.79, 9.22], [12.36, 9.62, 3.66]], "S": [[9.67, 6.53, 13.76], [11.38, 13.92, 10.62], [2.27, 1.1, 13.41], [0.9, 3.96, 1.12], [7.33, 8.63, 8.66], [8.21, 13.42, 5.33], [0.75, 1.85, 7.2], [0.8, 9.95, 14.08], [0.03, 1.98, 10.53], [10.42, 8.35, 7.46], [4.54, 6.81, 8.47], [0.35, 9.99, 3.48], [8.87, 11.63, 1.87], [0.16, 12.89, 11.96], [7.53, 4.31, 1.43], [11.99, 8.39, 11.49], [5.06, 5.9, 3.98], [11.77, 11.07, 5.39], [8.24, 0.5, 8.69], [12.72, 1.24, 13.68], [5.67, 11.05, 6.54], [8.44, 9.73, 4.79], [12.42, 7.59, 4.66], [10.31, 4.03, 4.7], [1.79, 13.58, 4.82], [12.25, 10.75, 9.23], [5.42, 14.05, 2.99], [9.78, 11.28, 12.76], [3.64, 12.25, 13.89], [9.05, 1.22, 2.55], [11.44, 14.14, 7.28], [6.95, 4.63, 10.18], [10.91, 3.04, 8.96], [9.11, 11.7, 7.83], [3.69, 10.94, 3.14], [0.45, 12.96, 8.33], [4.35, 3.12, 0.93], [7.58, 5.58, 6.88]], "Sb": [[1.27, 0.9, 3.0], [12.77, 3.31, 0.72], [9.95, 9.7, 10.86], [5.33, 8.31, 4.58], [9.08, 6.13, 4.91], [9.31, 13.79, 0.74], [8.21, 7.67, 12.17], [2.73, 3.23, 4.07], [2.7, 5.79, 6.68], [12.84, 8.49, 6.94], [2.04, 11.25, 12.41], [12.53, 3.49, 5.75], [6.83, 11.04, 0.55], [0.96, 5.63, 9.02], [1.95, 7.29, 13.18], [3.52, 9.1, 8.46], [12.06, 10.77, 13.66], [8.96, 6.01, 9.97], [10.88, 9.04, 1.51], [7.79, 13.96, 11.2]], "Te": [[2.99, 4.84, 11.99], [2.84, 7.02, 1.65], [12.55, 12.63, 1.55], [6.34, 2.72, 4.98], [2.57, 8.66, 5.82], [12.95, 7.07, 1.14], [4.58, 0.15, 7.11], [0.56, 4.98, 4.62], [9.2, 2.52, 12.68], [6.69, 13.99, 14.01], [7.13, 8.21, 1.74], [12.83, 4.66, 11.99], [4.48, 8.38, 12.49], [6.22, 11.59, 10.57], [5.47, 1.46, 11.0], [1.2, 8.36, 9.83], [12.57, 5.85, 7.96], [3.59, 3.51, 8.51], [12.73, 1.6, 3.5]]}}, "density": {"method": "The volume that VASP's r²SCAN+rVV10 gave after the learned potential's quench.", "known_error": "It was about 4% under the measured density in 32 chalcogenide glasses and films.", "g_per_cm3": 4.48}, "thermal_conductivity": {"method": "Calculated by the harmonic theory of Allen and Feldman, in r²SCAN+rVV10 without spin, by our plane-wave PAW DFT code. That relaxed the cell's atoms again at its volume, to 0.003 eV/Å, and found its force constants by perturbation theory, at 300 eV and Γ. They were interpolated to 4×4×4 wavevectors, with the long-ranged forces of the Born charges. A mode's diffusivity sums its couplings to the others by the heat flux, and we gave that sum's delta function a Gaussian's standard deviation of 0.44 meV, which is four spacings of the lower half of the modes. The modes have Bose–Einstein statistics, and the structure is frozen at every temperature. Anharmonicity, the long free paths of sound waves, any electrons' heat and a film's interfaces are left out.", "known_error": "It usually reads low, and it failed its check on changes. For about 35 chalcogenide glasses and films at room temperature, it gave a median of about 0.75 of the measured value, and 0.6 to 1.15 for eight in ten. Most bulk selenides read about 0.7, as did Ge₂Sb₂Te₅, the best-measured film, while one laboratory's films and two Te-rich glasses mostly read high. It followed the changes among bulk Ge–Ga–Se glasses, but among like tellurides it did worse than assuming none. Other temperatures are unchecked, and many such glasses soften or crystallise below 600 K.", "at_300_k_w_per_m_k": 0.157, "along_x_y_and_z_at_300_k_w_per_m_k": [0.148, 0.175, 0.149], "by_temperature_w_per_m_k": {"100 K": 0.139, "150 K": 0.149, "200 K": 0.154, "250 K": 0.156, "300 K": 0.157, "400 K": 0.159, "500 K": 0.16, "600 K": 0.16}}, "dielectric_response": {"method": "Perturbation theory in r²SCAN+rVV10 by our DFT code, on one shifted k-point, with the ions' part from the harmonic modes at Γ. One soft mode can dominate that part in a cell.", "known_error": "These weren't checked against measurements, and defect levels in a quenched cell's gap can inflate them. In 99 chalcogenide cells the electronic constant was a median 6% above that of a method in VASP, and the static one 9%. In this cell, the program warned that the k-points may be too few for this response.", "electronic_dielectric_constant": 10.7, "static_dielectric_constant": 34.3, "mean_born_charges_e": {"Ge": 2.47, "S": -2.05, "Sb": 2.53, "Te": -1.56}}, "run_times": ["r²SCAN+rVV10 relaxation, perturbation theory with a field and Allen–Feldman sums in our DFT code (100 atoms): 858 s on 16 vCPUs (AMD EPYC)."]}